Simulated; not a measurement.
{"step": "a step that breaks O93–Hf137, O111–Hf160, O125–Hf202, O150–Hf197, Hf197–O198 and O211–H217 and forms O150–Hf202 and O181–H217, which the search gave in place of Ge• + HF → Ge–F + H", "site": "a dangling bond on Ge, backed by three Ge", "place": "0.6 Å into the Ge from interface 1, the upper (001) face of Ge under HfO₂", "stack": "HfO₂ on Ge(001)", "model": "The clean cell has 215 atoms and is 11.4 × 11.4 Å in the plane. It repeats 15 Å of Ge and 13 Å of amorphous HfO₂, with no vacuum. The cell is a periodic stack of 15 Å of Ge(001), at its own r²SCAN lattice in the plane, and 13 Å of amorphous HfO₂, of about 10.0 g/cm³. The channel's two faces have 24 Ge–O and 4 Ge–H bonds, and 2 Ge–Ge between their own atoms. The film has just enough oxygen to close every shell. The learned potentials NEP89 and PET-MAD melted the film and cooled it over about 160 ps, with restraints that kept the faces' chosen bonds, the layers and a small dipole, and kept it from crystallising. It was chosen from several such quenches for a clean gap and a weak field in the channel, in r²SCAN. r²SCAN made and undid 12 defects in it, to let it settle, and relaxed its atoms and its period. A real interface has many local structures, and this is only one model.", "method": "Plane-wave PAW DFT in our DFT code, with waves that fade out about a cutoff of 510 eV and end at 561, the one k-point (¼, ¼, ¼) and 0.01 eV of Gaussian smearing. A model of springs sketched routes for this step, with its possible partners and the sides from which they meet. PET-MAD and another learned potential followed those, and proposed 8 routes. The meta-GGA r²SCAN took a single point at each one's top, and relaxed the ends of each, with all atoms free in a fixed lattice. It ran a climbing-image nudged elastic band of five inner images on 1 of them. The screened hybrid HSE06 then relaxed that route's ends and band again. The values in the double range-separated hybrid HISS and the long-range corrected hybrid LC-ωPBE are single points on HSE06's structures. The values in r²SCAN+rVV10 and the GGA RPBE are single points on r²SCAN's structures. The periodic images of each stage's fitted dipole are removed by this study's own model of layered dielectrics. Every functional's start, top and end were solved with a search for lower electronic states. This is one step at one site of one model, and another mechanism can be lower. The energies have no vibrations, tunnelling or temperature.", "known_errors": "Against 10 measured activation energies of H₂'s reaction with dangling bonds and of the H's loss, with zero-point terms, HSE06 was 0.35 eV off on average (16% of their size). That missed our marks, but beat predicting no change between like cases. The others' mean misses were: HISS 0.36 eV (17%), r²SCAN 0.39 eV (18%). At the Si and Ge of a channel, its barriers counted from H₂ in the gas were on average 0.33 eV too low (21%), and its energies to free an H atom 0.48 eV too high (18%). Some of the measured barriers count from H₂ dissolved in the oxide, which could move that first error by 0.1 eV (6%) either way. Those are all in Si, SiGe, SiC or SiO₂, and no other material's, passivant's or step's energy was checked. In 162 cases drawn at random, a wider search from another seed found a top over 0.1 eV lower in r²SCAN for 11, by up to 1.05 eV (65% of its barrier). In 124 cases, VASP's r²SCAN barrier on the same structures differed by 0.01 eV on average (0.9%). A site alone was relaxed once from the clean stack's structure, with no search for lower forms. ", "notes": ["The path was begun for the named step, so a more direct one between these ends can be much lower.", "In HSE06 and r²SCAN the step between the relaxed ends differs from its name, as F216–H217 is parted at both ends and Ge83–F216 is parted at both ends.", "In HSE06 and r²SCAN the H that is given off ends bonded to O181, and not as a free atom.", "The two paths differ in whether O125–Hf202 changes, so some of the functionals' spread may come from that."], "conventions": "The reaction energy is the end's less the start's. Each is this route's own local minimum, with the reactants or the products side by side, and their lowest form can lie well under it. Atoms keep their numbers in the clean stack, but for added ones and the site's own H, which follow those, and z runs across the layers. Each near atom is given in one periodic image, so a bond may cross the cell's edge. An IAO charge is an atom's charge in our DFT code's intrinsic atomic orbitals.", "bonds_in_HSE06": {"broken": ["O93–Hf137", "O111–Hf160", "O125–Hf202", "O150–Hf197", "Hf197–O198", "O211–H217"], "formed": ["O150–Hf202", "O181–H217"]}, "barrier_eV": {"HSE06": 1.61, "HISS": 1.65}, "reverse_barrier_eV": {"HSE06": 2.12, "HISS": 2.24}, "reaction_energy_eV": {"HSE06": -0.51, "HISS": -0.59}, "agreement_of_the_functionals": {"spread_of_the_barrier": "0.26 eV, or 16% of HSE06's barrier", "all_give_the_reaction_energy_one_sign": true}, "paths": {"HSE06": {"distance_along_it_angstrom": [0.0, 2.14, 4.5, 6.65, 8.68, 10.76, 12.96], "uncorrected_energy_eV": [0.0, 0.92, 1.25, 1.61, 0.64, 0.51, -0.51], "lengths_angstrom": {"Ge83–F216": [3.47, 1.95, 3.12, 2.6, 1.88, 2.13, 3.54], "O93–Hf137": [2.4, 2.38, 2.5, 2.34, 3.19, 3.31, 3.33], "O111–Hf160": [2.58, 2.58, 3.07, 3.09, 2.88, 2.69, 2.9], "O125–Hf202": [2.51, 2.42, 2.76, 2.81, 2.87, 2.37, 2.86], "O150–Hf197": [2.22, 2.27, 2.36, 2.57, 3.1, 3.24, 3.04], "O150–Hf202": [3.03, 3.06, 2.44, 2.34, 2.35, 3.13, 2.43], "O181–H217": [2.56, 2.74, 3.66, 1.98, 0.96, 0.96, 0.95], "Hf197–O198": [2.62, 2.62, 3.04, 3.12, 3.36, 3.19, 3.3], "O211–H217": [0.97, 0.98, 1.61, 2.21, 2.72, 3.34, 3.52], "F216–H217": [2.92, 1.64, 0.99, 0.95, 2.22, 3.79, 5.33]}}}, "rates": {"about": "Estimates as (kT/h) exp(−barrier/kT), with any zero-point term above, and with no entropy or tunnelling. They are for atoms that already lie as at that end, so the supply of a reactant isn't in them. A barrier under 0.15 eV has none, nor has a path with no top between its ends, or an end that is held or that lies over a dip. The isotope ratio is from the harmonic partition functions of the modes above. An error of 0.1 eV is a factor of 18 at 125 °C, and of 6 at 400 °C.", "forward at 125 °C": {"log10_per_second": {"HSE06": -7.0, "HISS": -7.5}, "spread_in_decades": 3.3, "rate_over_that_with_D_for_every_moving_H": 1.3}, "forward at 400 °C": {"log10_per_second": {"HSE06": 1.4, "HISS": 1.1}, "spread_in_decades": 2.0, "rate_over_that_with_D_for_every_moving_H": 1.2}, "reverse at 125 °C": {"log10_per_second": {"HSE06": -13.8, "HISS": -15.3}, "spread_in_decades": 3.9, "rate_over_that_with_D_for_every_moving_H": 1.2}, "reverse at 400 °C": {"log10_per_second": {"HSE06": -2.7, "HISS": -3.6}, "spread_in_decades": 2.4, "rate_over_that_with_D_for_every_moving_H": 1.1}}, "electrons_in_HSE06": {"gap of Ge, eV": 0.67, "start": {"iao_charges": {"F216": -0.53, "H217": 0.39, "Ge83": 0.11}, "hirshfeld_spins": {"Ge83": 0.45}, "localised orbitals over the valence edge of Ge": [{"eV": -0.51, "spin": "up", "filling": 1.0, "largest_shares": {"Ge83": 0.3, "Ge73": 0.06, "Ge80": 0.05, "O174": 0.05}}, {"eV": 0.53, "spin": "down", "filling": 0.0, "largest_shares": {"Ge83": 0.27, "Ge86": 0.06, "Ge73": 0.06, "Ge80": 0.05}}]}, "top": {"iao_charges": {"F216": -0.46, "H217": 0.46, "Ge83": 0.11}, "hirshfeld_spins": {"Ge83": 0.47, "Ge80": 0.07}, "localised orbitals over the valence edge of Ge": [{"eV": -0.49, "spin": "up", "filling": 1.0, "largest_shares": {"Ge83": 0.25, "Ge80": 0.05, "Ge73": 0.04}}, {"eV": 0.66, "spin": "down", "filling": 0.0, "largest_shares": {"Ge83": 0.25, "Ge80": 0.06, "Ge86": 0.05, "Ge73": 0.04}}]}, "end": {"iao_charges": {"F216": -0.53, "H217": 0.37, "Ge83": 0.09}, "hirshfeld_spins": {"Ge83": 0.47}, "localised orbitals over the valence edge of Ge": [{"eV": -0.59, "spin": "up", "filling": 1.0, "largest_shares": {"Ge83": 0.27, "Ge73": 0.05, "Ge80": 0.04}}, {"eV": 0.5, "spin": "down", "filling": 0.0, "largest_shares": {"Ge83": 0.29, "Ge86": 0.06, "Ge73": 0.06, "Ge80": 0.05}}]}}, "ends_in_HSE06": {"start": [{"atom": "F216", "bonds_angstrom": {"Hf122": 1.975}}, {"atom": "H217", "bonds_angstrom": {"O211": 0.966}}, {"atom": "Ge83", "bonds_angstrom": {"Ge80": 2.473, "Ge73": 2.488, "Ge86": 2.517}, "bond_angles_degrees": [103.5, 104.8, 106.1]}], "end": [{"atom": "F216", "bonds_angstrom": {"Hf122": 1.974}}, {"atom": "H217", "bonds_angstrom": {"O181": 0.954}}, {"atom": "Ge83", "bonds_angstrom": {"Ge80": 2.467, "Ge73": 2.489, "Ge86": 2.514}, "bond_angles_degrees": [102.8, 105.4, 106.7]}]}, "near_atoms_in_HSE06_angstrom": {"start": {"H217": [0.14, -0.47, 0.77], "F216": [-2.17, -2.12, 0.05], "O181": [1.65, 1.41, -0.08], "O174": [-1.12, 1.35, 1.19], "O211": [0.53, -0.78, 1.6], "O93": [2.08, -1.35, -0.18], "Ge83": [-1.94, 0.86, -1.71], "Hf197": [-0.75, 0.36, 2.99], "Hf214": [2.67, 0.24, 1.14], "Hf203": [0.45, 2.69, 0.95], "Ge73": [-0.03, -0.06, -3.01], "O89": [0.25, -2.97, -0.94], "O130": [1.38, 1.48, 2.45], "Hf137": [1.07, -2.93, 1.33], "O146": [-2.31, -0.75, 2.51], "O115": [-0.82, -3.08, 2.23], "Ge86": [-3.69, -0.94, -1.89], "O97": [-4.57, -1.14, -0.41], "O95": [1.23, 4.23, -0.23], "Hf122": [-2.88, -2.64, 1.82], "Ge81": [-1.07, -4.1, -1.53], "O150": [-2.1, 2.07, 3.44], "O98": [4.45, 1.02, -0.39], "Ge80": [-2.77, 2.76, -3.06], "O92": [-1.73, -4.9, -0.15], "Ge76": [2.85, 2.78, -3.19], "Hf202": [-3.72, -0.43, 4.01], "O125": [-2.6, -2.67, 4.25], "O198": [-2.17, 0.19, 5.18], "O169": [-4.62, -3.75, 0.93], "Hf160": [5.42, 0.24, 6.38], "O111": [3.61, 0.45, 8.21]}, "top, those over 0.1 Å from the start": {"H217": [0.0, 0.0, 0.0], "F216": [-0.66, -0.64, -0.25], "O181": [1.53, 1.26, -0.08], "O174": [-1.03, 1.42, 1.34], "O211": [0.93, -0.86, 1.81], "O93": [2.14, -1.43, -0.25], "Ge83": [-1.87, 0.95, -1.9], "Hf197": [-0.47, 0.14, 2.86], "Ge73": [0.03, -0.05, -3.12], "O130": [1.55, 1.51, 2.44], "O115": [-0.81, -3.01, 2.14], "Ge86": [-3.57, -0.88, -1.89], "O97": [-4.1, -1.15, -0.24], "Hf122": [-2.93, -2.68, 2.16], "Ge81": [-1.0, -4.15, -1.64], "O150": [-2.3, 1.8, 3.58], "Ge80": [-2.77, 2.84, -3.15], "O92": [-1.67, -4.86, -0.23], "Hf202": [-3.56, -0.13, 3.99], "O125": [-2.62, -2.77, 4.18], "O198": [-2.18, 0.11, 5.46], "O169": [-4.58, -3.69, 1.09], "Hf160": [5.47, 0.31, 6.26], "O111": [3.38, 0.49, 8.51]}, "end, those over 0.1 Å from the start": {"H217": [1.66, 1.32, -1.08], "O174": [-1.09, 1.39, 1.38], "O211": [0.98, -0.98, 1.5], "O93": [2.47, -0.96, -0.68], "Hf197": [-0.34, 0.0, 2.71], "Hf214": [2.74, 0.11, 1.09], "Hf203": [0.4, 2.77, 1.02], "O89": [0.36, -2.9, -0.84], "O130": [1.5, 1.43, 2.32], "Hf137": [1.06, -3.04, 1.5], "O146": [-2.17, -0.74, 2.57], "Hf122": [-2.89, -2.64, 1.92], "Ge81": [-0.98, -4.03, -1.46], "O150": [-2.44, 1.99, 3.65], "Hf202": [-3.54, -0.15, 4.01], "O125": [-2.55, -2.82, 4.29], "O198": [-2.17, 0.15, 5.46], "Hf160": [5.48, 0.28, 6.29], "O111": [3.48, 0.49, 8.39]}}, "run_times": ["r²SCAN relaxation in our DFT code (215 atoms): 202 s on 16 vCPUs (AMD EPYC).", "r²SCAN single point with a search for lower states in our DFT code, 6 runs (214 to 216 atoms): 186 to 253 s each on 32 vCPUs (AMD EPYC).", "sketches of the reaction's routes from a model of springs: 5 s on 2 vCPUs (AMD EPYC).", "searches for saddles and their ends with a learned potential, and not DFT (216 atoms): 145 s on one shared H100.", "r²SCAN single point in our DFT code, 8 runs (216 atoms): 147 to 699 s each on 16 vCPUs (AMD EPYC, Intel Xeon).", "r²SCAN relaxation of a reaction's end in our DFT code, 19 runs (214 to 216 atoms): 304 to 2,918 s each on 16 vCPUs (AMD EPYC, AMD EPYC 9755, Intel Xeon, Intel Xeon 6975P-C).", "search of the reaction's routes with the learned potential PET-MAD (216 atoms): 683 s on 16 vCPUs (Intel Xeon).", "r²SCAN elastic band in our DFT code (216 atoms): 3,604 s on 32 vCPUs (AMD EPYC).", "HSE06 relaxation in our DFT code (215 atoms): 27 s on one H200.", "HSE06 single point with a search for lower states in our DFT code, 2 runs (214 to 215 atoms): 53 to 64 s each on one H200.", "HSE06 relaxation of a reaction's end in our DFT code, 2 runs (216 atoms): 1,072 to 1,880 s each on 32 vCPUs (AMD EPYC, Intel Xeon).", "HSE06 elastic band in our DFT code (216 atoms): 488 s on one H100.", "HSE06 single point with a search for lower states in our DFT code, 4 runs (215 to 216 atoms): 63 to 67 s each on one H100.", "HSE06 relaxation of a reaction's end in our DFT code (214 atoms): 39 s on one H200.", "HSE06 relaxation of a reaction's end in our DFT code (215 atoms): 33 s on one H100.", "HISS single point with a search for lower states in our DFT code, 4 runs (215 to 216 atoms): 75 to 88 s each on one H100.", "HISS single point with a search for lower states in our DFT code, 2 runs (214 to 215 atoms): 69 to 97 s each on one H200.", "RPBE single point with a search for lower states in our DFT code, 6 runs (214 to 216 atoms): 123 to 268 s each on 32 vCPUs (AMD EPYC, Intel Xeon).", "r²SCAN+rVV10 single point with a search for lower states in our DFT code, 6 runs (214 to 216 atoms): 235 to 372 s each on 32 vCPUs (AMD EPYC, Intel Xeon).", "LC-ωPBE single point with a search for lower states in our DFT code, 4 runs (215 to 216 atoms): 128 to 132 s each on one H100.", "LC-ωPBE single point with a search for lower states in our DFT code, 2 runs (214 to 215 atoms): 118 to 123 s each on one H200.", "r²SCAN displacements of hydrogen in our DFT code, 3 runs (216 atoms): 680 to 1,772 s each on 16 vCPUs (AMD EPYC, Intel Xeon)."]}